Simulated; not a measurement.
{"formula": "HgCd2Te3", "space_group": "Cmc2_1", "property": "point defect", "of": {"defect": "Te vacancy", "site": ["Te", "4a", 0, 0.167, 0.374]}, "method": {"name": "r²SCAN+rVV10 supercell at one k-point, searched from several starting structures in PBEsol, corrected for its size, and set against HSE06's band edges", "program": "VASP 6.6.1, with our DFT code for the band edges and the permittivity, and pydefect 0.10.1 for the correction", "known_error": "Seven anion vacancies' levels were 0.6 eV from measured ones on average; formation energies were 0.5 eV off for Schottky and Frenkel pairs, nearly all in halides, and a like calculation of neutral oxygen vacancies was 0.8 eV off."}, "notes": ["The remaining notes are on the crystal's structure and ground state.", "The ground state's two gaps alone don't show whether spin–orbit coupling has inverted the bands.", "Without spin–orbit coupling, a narrow gap in r²SCAN+rVV10 of a compound of Sb, Te, Hg or Tl can be too wide as well as too narrow.", "With spin–orbit coupling a gap in r²SCAN+rVV10 is usually too narrow, unless the bands are inverted, so it needn't be nearer the real one than the gap without."], "caution": "Some of these results are doubtful; see the notes after them.", "structure": {"cell": {"a": 13.802, "b": 7.971, "c": 7.563}, "sites": [["Hg", "4a", 0, 0.1668, 0], ["Cd", "8b", 0.1669, 0.3333, 0.4988], ["Te", "4a", 0, 0.167, 0.374], ["Te", "8b", 0.1669, 0.3338, 0.8723]], "relaxed_in": "r²SCAN+rVV10", "starting_structure": "a calculated one from the Open Quantum Materials Database"}, "values": {"host_band_gap_eV": 1.06, "stable_charges": [2, 0, -2], "transition_levels": [{"charges": "+2/0", "above_valence_band_eV": 0.33, "below_conduction_band_eV": 0.73}, {"charges": "0/-2", "above_valence_band_eV": 0.97, "below_conduction_band_eV": 0.1}], "formation_energy_with_fermi_level_at_valence_band_top_eV": {"+2": 0.81, "0": 1.47, "-1": 2.72, "-2": 3.41}, "formation_energy_with_fermi_level_in_mid_gap_eV": 1.47, "growth_for_these_energies": {"favours_the_defect": "most", "chemical_potentials_from_elements_at_0_K_eV": {"Te": -0.32}, "in_equilibrium_with": ["the phases into which the crystal would decompose, in its place", "elemental Hg", "solid HgTe from the Materials Project"]}, "opposite_growth": {"chemical_potentials_from_elements_at_0_K_eV": {"Te": 0.0}, "in_equilibrium_with": ["the phases into which the crystal would decompose, in its place", "elemental Te"], "adds_to_formation_energy_eV": 0.32}, "capture_of_a_carrier": {"charge_before": -2, "captures": "hole", "zero_phonon_line_eV": 0.69, "relaxation_energy_eV": null, "mean_phonon_energy_meV": null, "huang_rhys_factor": null, "classical_barrier_to_nonradiative_capture_eV": null, "emission_peak_if_radiative_eV": null, "emission_width_at_300_K_eV": null}}, "ground_state": {"method": "r²SCAN+rVV10", "program": "our DFT code", "energy_above_hull_meV_per_atom": 8, "magnetic_order": "none"}, "notes_on_the_results": {"notes": ["Charges from +2 to −4 were calculated, in a supercell of 48 atoms whose images lie 11.0 Å apart. There, at one mean-value k-point, away from Γ, VASP relaxed a range of defect structures with PBEsol, and then, with r²SCAN+rVV10, the best at each charge that the defect held. A relaxation stops, often at its first step in the second functional, once it is predicted to gain under 4 meV more in the first or 8 meV in the second, and that gain is counted. One that runs out of steps may have up to 50 meV left. The size correction (after Kumagai and Oba) uses a static permittivity of 12.5 to 13.5 by axis. Of two sites it is on the one that is lowest at a charge of +2, by 0.12 eV in PBEsol. Its other charges were started only there, and on another site its levels may differ.", "Aligned by the mean electrostatic potential, HSE06's valence-band top lies 0.21 eV below r²SCAN+rVV10's, and its conduction-band bottom 0.20 eV above r²SCAN+rVV10's, whose gap is 0.65 eV with the supercell's settings. These values leave out spin–orbit coupling, which narrows the ground state's gap by 0.25 eV. Unless it is said below, a deep level stays put while those edges move, so its depth changes by that edge's shift.", "The level (+2/0) takes more than one electron at once (negative U), and there the charge +1 lies 0.62 eV higher with its electron self-trapped (and its self-interaction taken out). The level (0/−2) takes more than one electron at once (negative U), and there the charge −1 lies 0.28 eV higher.", "At a charge of +2, its 2 nearest Cd (at first 2.82 Å away) move about 0.65 Å outwards, and its 2 nearest Hg (at first 2.83 Å away) move about 0.7 Å outwards. At a charge of 0, one Hg atom nearby moves 2.2 Å, into the empty site, and then has 1 Cd at 2.98 Å, 1 Hg at 3.30 Å and 1 Te at 3.48 Å. At a charge of −2, one Hg atom nearby moves 1.9 Å, and then has 1 Cd at 2.77 Å, 1 Hg at 3.06 Å and 2 Te at 3.17 Å, while one other Hg atom moves 1.8 Å towards the site.", "These energies put the crystal 8 meV per atom above its competing phases of other formulas, which is within the functional's error, so it is taken as level with them, which narrows the chemical potentials' range or fixes them.", "At a charge of −2 the defect can capture a hole from the valence-band top, which frees 0.69 eV. The energy that the atoms then give to phonons is uncertain, since before they move the captured carrier may lie partly in a band, so it isn't given, and nor is what follows from it. Any error in HSE06's gap passes into these energies. This capture is at the level (−1/−2), 0.69 eV above the valence-band top and 0.37 eV below the conduction-band bottom. That isn't among the levels above, since the state at a charge of −1 misses being stable by 0.28 eV where it comes nearest. In that state, with one unpaired electron and 61% of the atoms' spin on two Hg and two Te, one Hg atom nearby moves 1.6 Å towards the site, and then has 1 Hg at 2.95 Å, 3 Te at 3.06 to 3.59 Å and 1 Cd at 3.14 Å, while one other Hg atom moves 1.5 Å towards the site.", "That near the conduction-band bottom, and at so high a charge, (0/−2) may not lie in the gap at all, given the error of the correction for the cell's size. Its structures include those of a second search, for the crystal's doping limits, which chooses its own starting structures and charges. That search found the best at a charge of −1. Each of those new best structures, as PBEsol had it, was also relaxed at the charges beside its own, which gave no clearly lower state in which the defect holds its charge. Such a structure was kept in place of the first search's only if r²SCAN+rVV10 put it over 0.05 eV lower, both with and without the size correction and the band edges' moves. As a check, the structure that traps the electron was relaxed in r²SCAN+rVV10 without it, at a charge of +2. It ended level with the state that is counted. As a check on the capture, its final charge was relaxed in r²SCAN+rVV10 from the initial charge's structure. It ended in another structure, level with the state that is counted, or 0.01 eV above it with the size correction.", "With the Fermi level at the valence-band top, the formation energy is 1.77 eV at a charge of +1, 5.54 eV at −3 and 7.22 eV at −4. By these runs those charges are never stable, and in a larger cell the defect may not keep −3 and −4.", "The level (0/−2) lies inside r²SCAN's own conduction band, and would leave the gap if it moved with that edge to HSE06's. At a charge of 0 it has in effect become Hg on Te's site beside a vacancy of Hg. No barrier to that change was calculated, so a plain vacancy may persist, with other levels. Only the nearest neighbours are listed, so longer bonds may be left out.", "Another form of this crystal is 4 meV per atom lower, so this one may be unstable to a distortion that this supercell can't hold."]}, "run_times": {"this_property": ["Our DFT code, r²SCAN single point, 2 runs (12 atoms): 16 s (3×3×3 k-mesh) and 32 s (90 k-points) on 4 vCPUs (AMD EPYC).", "Our DFT code, r²SCAN single point with band energies (12 atoms, 60 k-points, bands at 70 k-points): 29 s on 16 vCPUs (AMD EPYC).", "Our DFT code, r²SCAN single point with band energies (12 atoms, 60 k-points, bands at 4 k-points): 26 s on 4 vCPUs (AMD EPYC).", "Our DFT code, HSE06 single point (12 atoms, 36 k-points): 2.9 min on 16 vCPUs (AMD EPYC).", "Our DFT code, r²SCAN single point with band energies (12 atoms, 60 k-points, bands at 4 k-points): 28 s on 4 vCPUs (AMD EPYC).", "Our DFT code, r²SCAN DFPT Γ-point phonons, permittivity and Born charges with their ground state (12 atoms, 90 k-points, further k-points of its own for the field's response): 3.2 min on 16 vCPUs (AMD EPYC).", "pydefect, finite-size charge corrections, 41 runs: 2 to 3 s each on 4 vCPUs, summing to 90 s.", "A calculation may also rest on runs that weren't added for it.", "Its runs, timed or not, include those on the perfect crystal, and any on an element, but not those behind its hull of competing phases."]}}